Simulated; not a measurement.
{"formula": "Sc2Co3Ir", "space_group": "R-3m", "property": "surface energy and work function", "of": {"face": "(1 0 -1 1)", "termination": "half a plane of Co, with Sc at 0.47 Å beneath it as cut"}, "method": {"name": "r²SCAN on a slab", "program": "dft", "known_error": "In our r²SCAN tests on four faces of Fe and Ni, work functions were 0.25 to 1.0 eV too low, and Fe's mean surface energy matched measurement; other magnets' are untested."}, "notes": ["The slab was started in the crystal's magnetic order, and no other was tried at the face.", "The surface stress is rough: in our test on one face of a metal, it went from 0.8 to 1.9 N/m with the mesh and the thickness.", "The moments are sizes, for each element's outermost atoms, however deep those lie. Each is within a sphere whose radius is about 0.4 of its atom's shortest bond, so a change in that bond at the face changes the value by that alone.", "The cut leaves half of one plane on each side, and a face that ends in a whole plane can have very different values.", "The cut breaks 31.8 Sc–Co (2.85 to 3.14 Å), 13.6 Sc–Sc (3.05 to 3.09 Å), 9.1 Co–Co (2.40 Å), 9.1 Sc–Ir (2.84 Å) and 4.5 Co–Ir (2.59 Å) bonds per nm², for the two new faces together.", "The slab is bare and stoichiometric. A learned potential (PET-OMat) chose its cut and starting positions, from which r²SCAN relaxed it. A reconstruction may have been missed, and no other thickness was tried.", "The values leave out spin–orbit coupling.", "The remaining notes are on the crystal's structure and ground state.", "r²SCAN puts the magnetic metals Cr, Fe and Co too low in energy beside many of their compounds, so one that has been made can seem unstable, most of all where that element is among its competing phases.", "r²SCAN can give a metal moments that are too large, or that the real one lacks, and can choose the wrong order."], "values": {"surface_energy_J_per_m2": 2.12, "work_function_eV": 3.09, "tensile_surface_stress_averaged_over_directions_N_per_m": 3.3, "outer_atoms_move_out_from_slab_middle_A": {"Co": -0.15}, "moment_within_spheres_of_topmost_atoms_μB": {"Co": 2.01}, "their_moment_within_spheres_in_the_crystal_μB": {"Co": 1.74}}, "structure": {"cell": {"a": 4.797, "c": 13.105}, "sites": [["Sc", "6c", 0, 0, 0.382], ["Co", "9d", 0.5, 0, 0.5], ["Ir", "3a", 0, 0, 0]], "relaxed_in": "r²SCAN", "starting_structure": "a calculated one from the Alexandria database", "slab": {"atoms": 36, "thickness_A": 11.9, "surface_cell": {"a": 5.17, "b": 8.53, "gamma": 94.9}}}, "ground_state": {"method": "r²SCAN", "program": "dft", "energy_above_hull_meV_per_atom": 18, "magnetic_order": "ferromagnetic"}, "notes_on_the_results": {"notes": ["Another cut of this face gives 2.13 J/m², as the mean of its two sides."]}, "run_times": {"this_property": ["The learned potential PET-OMat, first guess at the structure, which DFT may not use (6 atoms): 8 s on 4 vCPUs (AMD EPYC).", "The learned potential PET-OMat, screening and relaxations of candidate slabs, 4 runs (at most 96 atoms): from 30 s (1 face) to 3.0 min (12 faces) on 16 vCPUs (AMD EPYC), summing to 4.6 min.", "r²SCAN relaxation in a fixed cell, 7 runs (spin-polarised, cell with vacuum): from 30 s (18 atoms, 64 k-points, 5 steps) to 8.1 min (36 atoms, 35 k-points, 9 steps) on 16 vCPUs, summing to 24 min.", "r²SCAN single point, 13 runs (spin-polarised): from 55 s (6 atoms, 2,508 k-points) to 5.4 min (36 atoms, 72 k-points, cell with vacuum) on 16 vCPUs, summing to 38 min.", "Together these used 18 vCPU-hours.", "These runs were for 7 cuts of its faces together."]}}